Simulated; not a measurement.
{"formula": "HfFeIr", "space_group": "Imma", "property": "relaxed structure and formation energy", "method": {"name": "r²SCAN", "program": "our DFT code", "known_error": "On magnetic metals in our tests, it missed measured formation enthalpies by 0.08 eV per atom and volumes by 2% on average. Its competing phases and elements may have used any of our builds. Put on one zero, their energies agreed within 0.13 meV per atom in nine of ten, but about one magnetic run in fifty ended in another state."}, "notes": ["A learned potential took the relaxation's first steps, and DFT finished it. No distortion of lower symmetry was looked for, except any that an order of spins or orbitals brings, so the crystal may be unstable against one.", "The values with spin–orbit coupling rest on a further run, with no atom moved and the spins started along c. All the others leave it out. In our tests on six compounds, our DFT code and VASP differed by 0.01 eV per atom on average in the coupling's effect on the formation energy.", "The hull is built from a list of measured and predicted phases of these elements, in the same method. Most of those were relaxed by a learned potential and then loosely by DFT, which in a few left the potential's cell as it was.", "In our tests the cohesive energies of 22 transition metals missed by 0.4 eV per atom on average, and a compound carries its elements' errors in proportion.", "The states at the Fermi level are averaged over about 0.1 eV.", "The formation energy is relative to hcp Hf, ferromagnetic bcc Fe and fcc Ir.", "Our list of phases has no other structure of this formula, so none was compared.", "r²SCAN puts the magnetic metals Cr, Fe and Co too low in energy beside many of their compounds, so one that has been made can seem unstable, most of all where that element is among its competing phases. In our tests, the formation energies of CoSb, Co₂P, Zr₂Co, HfCo₂, FeGe, FeSi and Cr₃Si lay about 0.1 to 0.2 eV per atom above measured ones, but those of Pt's alloys with Cr or Fe (CrPt₃, FePt, FePt₃ and Fe₃Pt) lay about as far below.", "r²SCAN can give a metal moments that are too large, or that the real one lacks, and can choose the wrong order."], "values": {"formation_energy_eV_per_atom": -0.651, "energy_above_hull_meV_per_atom": 51, "cohesive_energy_eV_per_atom": 6.7, "band_gap_eV": 0.0, "states_at_fermi_level_per_eV_per_atom": 0.6, "unenhanced_sommerfeld_coefficient_mJ_per_K2_per_mol_of_atoms": 1.42, "density_g_per_cm3": 15.11, "volume_Å3_per_atom": 15.63, "magnetic_order": "ferromagnetic", "kind_of_order_is_decided_in_this_method": true, "net_moment_μB_per_formula_unit": 2.62, "formation_energy_with_spin_orbit_eV_per_atom": -0.666, "band_gap_with_spin_orbit_eV": 0.0, "states_at_fermi_level_with_spin_orbit_per_eV_per_atom": 0.59, "dimensions_of_bonding": 3, "is_polar": false, "nearest_neighbours_Å": {"Fe–Fe": 2.44, "Fe–Ir": 2.55, "Hf–Fe": 2.9}, "neighbours": {"Hf": "6 Fe (2 at 2.90 and 4 at 3.10 Å), 6 Ir (4 at 2.92 and 2 at 3.02 Å) and 4 Hf (2 at 3.06 and 2 at 3.19 Å)", "Fe": "2 Fe at 2.44 Å, 4 Ir at 2.55 Å and 6 Hf (2 at 2.90 and 4 at 3.10 Å) [icosahedron]", "Ir": "4 Fe at 2.55 Å, 2 Ir at 2.70 Å and 6 Hf (4 at 2.92 and 2 at 3.02 Å) [icosahedron]"}, "lowest_mixture_of_other_formulas": [{"formula": "HfIr", "space_group": "Cmcm", "share_of_atoms": 0.667, "formation_energy_eV_per_atom": -1.053, "structure_is_by_analogy": true}, {"formula": "Fe", "share_of_atoms": 0.333}], "energy_above_that_mixture_meV_per_atom": 51}, "structure": {"cell": {"a": 4.881, "b": 5.397, "c": 7.119}, "sites": [["Hf", "4e", 0, 0.25, 0.6199], ["Fe", "4c", 0.25, 0.25, 0.25], ["Ir", "4a", 0, 0, 0]], "relaxed_in": "r²SCAN", "before_relaxation": {"source": "a calculated one from the Alexandria database", "space_group": "Imma", "cell": {"a": 4.87, "b": 5.38, "c": 7.167}, "sites": [["Hf", "4e", 0, 0.25, 0.618], ["Fe", "4c", 0.25, 0.25, 0.25], ["Ir", "4a", 0, 0, 0]]}}, "run_times": {"relaxation_and_ground_state": ["The learned potential PET-OMat, first guess at the structure, which DFT may not use (6 atoms): 7 s on 4 vCPUs (Intel Xeon).", "Our DFT code, r²SCAN single point, 5 runs (6 atoms): from 10 s (5×5×5 k-mesh, spin-polarised) to 44 s (10×10×10 k-mesh, spin-polarised) on 4 vCPUs, summing to 1.8 min.", "Our DFT code, r²SCAN single point, 11 runs (spin-polarised): from 11 s (6 atoms, 1,024 k-points) to 58 s (24 atoms, 256 k-points) on 16 vCPUs (AMD EPYC), summing to 4.5 min.", "Our DFT code, r²SCAN relaxation, 4 runs (spin-polarised): from 12 s (6 atoms, 432 k-points, 6 steps) to 51 s (24 atoms, 108 k-points, 5 steps) on 16 vCPUs (AMD EPYC), summing to 2.0 min.", "Our DFT code, r²SCAN single point with band energies (6 atoms, 1,024 k-points, bands at 348 k-points, spin-polarised): 21 s on 16 vCPUs (AMD EPYC).", "Our DFT code, r²SCAN single point with density of states (6 atoms, 192 k-points, 1,536-point k-mesh for the density of states, spin-polarised): 14 s on 16 vCPUs (AMD EPYC).", "Our DFT code, r²SCAN+SOC single point with density of states (6 atoms, 192 k-points, 1,536-point k-mesh for the density of states): 27 s on 16 vCPUs (AMD EPYC).", "Together these used 2.1 vCPU-hours."]}}